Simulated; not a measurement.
{"conductor": "Cu (fcc)", "space_group": "Fm-3m (225)", "shape": "a free-standing (100) film", "atoms_in_the_bare_cut's_repeat": "Cu4", "cover_on_the_upper_face": "H", "nominal_thickness_nm_at_r²SCAN's_lattice": 0.72, "series": ["The (100) films of Cu (fcc), with H on the upper face", "Covers on the 0.72 nm (100) film of Cu (fcc)"], "about": "The ballistic conductance counts the channels that are open along the current, with the atoms at rest. It's the most that this perfect periodic structure could pass, with ideal contacts, and isn't a resistivity: a real line conducts far less once it's longer than a mean free path, and roughness can scatter its surface's states most.", "method": "Plane-wave PAW DFT in VASP, in r²SCAN, PBEsol and RPBE, at 450 eV, with the datasets H and Cu, about 13 Å of vacuum and no dipole correction. The structure is r²SCAN's, and in PBEsol and RPBE it's scaled evenly to that method's own bulk volume, without being relaxed again. The self-consistent run, which gives the work function, has a Gaussian smearing of 0.06 eV, and k-points that span 96 Å or more. In its fixed potential we took the bands and their slopes at 250 k-points in r²SCAN, on a mesh that is 2 times as fine near the Fermi level. Our own script then continued each level linearly across its cell of that mesh, found the chemical potential at 300 K, and averaged the number of open channels over the electrons' energies. The bulk's values are calculated likewise, along the same direction. The nominal thickness is that of a layer that holds the conductor's atoms at the bulk's mean volume for an atom. The adsorption energy is over the bare film and half of a molecule of H2, at 0 K and with no zero-point energy, so a negative one binds. 1 fΩ m² is 10⁻¹⁵ Ω m², and one quantum is 77.5 µS.", "structure_found_by": "It's a flat cut through the crystal. It keeps r²SCAN's bulk lattice along its plane, in the shortest repeat. PBEsol relaxed all its atoms, both as cut and from a shaken start with no symmetry. The shaken one ended no lower, to within 4 meV, so r²SCAN then relaxed the other. Longer repeats and other packings weren't searched, so it needn't be the lowest form, and a real film might reconstruct or break up. One H atom in each 2 of those repeats was then set on the upper face at 6 places in turn, and the whole film was shaken and relaxed in PBEsol. Those ended up to 0.10 eV apart, and r²SCAN relaxed the lowest, in any symmetry that it nearly had and that cost it no energy. It did the same for the next that was over 0.02 eV higher, and this is the lower of the two. Other coverages, other orders and starts beneath the face weren't tried. The cover has one atom in every 2 repeats of the bare film, or 7.8 per nm². It's perfectly ordered, so it changes the bands but scatters nothing. Its atoms lie 3.6 Å apart, in rows that are 3.6 Å apart and run at 45° to [011] and 0° to [001]. r²SCAN's relaxation has 0.1 eV of smearing, and k-points that span 40 Å or more. With those it also tried a start with parallel moments and one with mixed signs. No moment of 0.1 μB stayed that lowers the cell by 3 meV, so the final runs start with no spin.", "tests": "Our sums gave free electrons' exact conductance within 1% in one, two and three dimensions, but they can miscount at a node or a small gap, usually upwards, unless the mesh there is very fine. Several metals' bulk conductances are within about 1% of those that a second code, our DFT code, gave by another method, and CoSi's and CuAl2's within 3%. A finer mesh moved most tested bulks' by at most about 1%. In seven films, of Cu, Ru, Mo, NiAl, MoP, CoSi and NbAs, a cutoff of 600 eV, 5 Å more vacuum, denser k-points or a finer mesh for the bands moved r²SCAN's conductance by at most 1.1%, its excess energy by 0.4% and its work function by 0.03 eV (0.7%). ", "lab_check": "The conductance hasn't been checked against measurements. The work functions missed our check, on 24 clean faces of ten elements, in films of 1.5 nm or more, against Derry, Kern and Worth's recommended values (as arXiv:1902.07811 quotes them). On average r²SCAN's were 0.28 eV (5.9%) off, PBEsol's 0.20 eV (4.2%) and RPBE's 0.41 eV (8.7%), mostly too low, where our mark was 5%. Their changes between faces were 38 to 43% off, against a mark of 35%, though about 89% had the right sign.", "results": {"r²SCAN": {"ballistic_conductance_along": {"[011]": {"in_quanta_of_2e2_over_h_per_nm_of_width": 6.04, "per_area_of_the_cross_section_per_fOhm_m2": 0.655, "the_bulk's_per_fOhm_m2": 1.17, "over_the_bulk's": 0.557, "over_the_bare_film's": 0.533, "quanta_with_the_chemical_potential_shifted_by_eV": {"-0.2": 6.6, "-0.1": 5.72, "+0.1": 6.48, "+0.2": 5.84}, "conductivity_over_the_bulk's_if_all_states_had_one_lifetime": 0.364}, "[001]": {"in_quanta_of_2e2_over_h_per_nm_of_width": 5.85, "per_area_of_the_cross_section_per_fOhm_m2": 0.633, "the_bulk's_per_fOhm_m2": 1.11, "over_the_bulk's": 0.572, "over_the_bare_film's": 0.565, "quanta_with_the_chemical_potential_shifted_by_eV": {"-0.2": 6.53, "-0.1": 5.68, "+0.1": 6.2, "+0.2": 5.73}, "conductivity_over_the_bulk's_if_all_states_had_one_lifetime": 0.364}}, "density_of_states_at_the_chemical_potential_per_eV_and_atom_of_the_conductor": 0.268, "the_bulk's_density_of_states": 0.282, "mean_of_the_two_faces'_work_functions_eV": 4.6, "adsorption_energy_eV_per_atom": -0.21}, "PBEsol": {"lengths_scaled_by": 0.9966, "ballistic_conductance_along": {"[011]": {"in_quanta_of_2e2_over_h_per_nm_of_width": 6.27, "per_area_of_the_cross_section_per_fOhm_m2": 0.681, "the_bulk's_per_fOhm_m2": 1.18, "over_the_bulk's": 0.576, "over_the_bare_film's": 0.552, "quanta_with_the_chemical_potential_shifted_by_eV": {"-0.2": 7.34, "-0.1": 5.94, "+0.1": 6.65, "+0.2": 6.27}, "conductivity_over_the_bulk's_if_all_states_had_one_lifetime": 0.391}, "[001]": {"in_quanta_of_2e2_over_h_per_nm_of_width": 6.02, "per_area_of_the_cross_section_per_fOhm_m2": 0.654, "the_bulk's_per_fOhm_m2": 1.12, "over_the_bulk's": 0.585, "over_the_bare_film's": 0.579, "quanta_with_the_chemical_potential_shifted_by_eV": {"-0.2": 7.09, "-0.1": 5.83, "+0.1": 6.39, "+0.2": 6.11}, "conductivity_over_the_bulk's_if_all_states_had_one_lifetime": 0.391}}, "density_of_states_at_the_chemical_potential_per_eV_and_atom_of_the_conductor": 0.279, "the_bulk's_density_of_states": 0.295, "mean_of_the_two_faces'_work_functions_eV": 4.71, "adsorption_energy_eV_per_atom": -0.34}, "RPBE": {"lengths_scaled_by": 1.0272, "ballistic_conductance_along": {"[011]": {"in_quanta_of_2e2_over_h_per_nm_of_width": 5.64, "per_area_of_the_cross_section_per_fOhm_m2": 0.595, "the_bulk's_per_fOhm_m2": 1.12, "over_the_bulk's": 0.532, "over_the_bare_film's": 0.528, "quanta_with_the_chemical_potential_shifted_by_eV": {"-0.2": 6.59, "-0.1": 5.54, "+0.1": 5.93, "+0.2": 5.85}, "conductivity_over_the_bulk's_if_all_states_had_one_lifetime": 0.343}, "[001]": {"in_quanta_of_2e2_over_h_per_nm_of_width": 5.42, "per_area_of_the_cross_section_per_fOhm_m2": 0.571, "the_bulk's_per_fOhm_m2": 1.05, "over_the_bulk's": 0.544, "over_the_bare_film's": 0.549, "quanta_with_the_chemical_potential_shifted_by_eV": {"-0.2": 6.62, "-0.1": 5.52, "+0.1": 5.67, "+0.2": 5.71}, "conductivity_over_the_bulk's_if_all_states_had_one_lifetime": 0.343}}, "density_of_states_at_the_chemical_potential_per_eV_and_atom_of_the_conductor": 0.28, "the_bulk's_density_of_states": 0.309, "mean_of_the_two_faces'_work_functions_eV": 4.4, "adsorption_energy_eV_per_atom": 0.06}}, "agreement_on_the_conductance_per_area": {"[011]": {"range_across_methods_as_percent_of_their_mean": 13, "it_is": "below the bulk's in every method"}, "[001]": {"range_across_methods_as_percent_of_their_mean": 13, "it_is": "below the bulk's in every method"}}, "inside_the_film": {"about": "In r²SCAN. The shares of the conductance along [011] weigh each state by its projections on the atoms' spheres, which favour d orbitals.", "layers": 4, "spacings_of_the_top_layers_in_the_bulk_and_here_A": [[1.788, 1.819], [1.788, 1.806], [1.788, 1.745]], "the_cover": {"atoms_per_nm2": 7.8, "height_over_the_conductor's_highest_atom_A": 0.6, "bonds_within_1.25_times_its_shortest_A": {"Cu": [1.88, 1.88, 1.88, 1.88]}, "percent_of_the_conductance": 1.9}, "percent_of_the_conductance_by_layer_from_the_top": [["Cu2", 25.9], ["Cu2", 24.5], ["Cu2", 23.6], ["Cu2", 24.1]]}, "structure_in_r²SCAN": {"repeat_A": [[2.5284, 2.5284, 0.0], [-2.5284, 2.5284, 0.0]], "currents'_directions": {"[011]": [1.0, 0.0, 0.0], "[001]": [0.707, 0.707, 0.0]}, "atoms_A": [["Cu", 1.233, 1.271, 7.506], ["Cu", -0.031, 0.007, 9.245], ["Cu", 1.233, 1.271, 11.057], ["Cu", -0.031, 0.007, 12.869], ["Cu", 1.233, 3.8, 7.494], ["Cu", -0.031, 2.536, 9.245], ["Cu", 1.233, 3.8, 11.044], ["Cu", -0.031, 2.536, 12.869], ["H", 1.233, 1.271, 13.465]]}, "run_times": ["r²SCAN relaxation of a bulk crystal, in VASP (1 atoms): 18 s on 16 vCPUs (AMD EPYC).", "r²SCAN bands of a bulk crystal, in VASP (1 atoms): 175 s on 16 vCPUs (AMD EPYC).", "PBEsol relaxation of a bulk crystal, in VASP, 2 runs (1 atoms): 5 to 10 s each on 16 vCPUs (AMD EPYC).", "PBEsol bands of a bulk crystal, in VASP (1 atoms): 83 s on 16 vCPUs (AMD EPYC).", "RPBE relaxation of a bulk crystal, in VASP, 2 runs (1 atoms): 6 to 14 s each on 16 vCPUs (AMD EPYC).", "RPBE bands of a bulk crystal, in VASP (1 atoms): 78 s on 16 vCPUs (AMD EPYC).", "PBEsol relaxation of a film, in VASP, 10 runs (4 to 9 atoms): 23 to 1,671 s each on 16 vCPUs (AMD EPYC, Intel Xeon).", "r²SCAN relaxation of a film, in VASP, 3 runs (4 to 9 atoms): 87 to 686 s each on 16 vCPUs (AMD EPYC).", "r²SCAN single point of a film, in VASP, 7 runs (4 to 9 atoms): 113 to 548 s each on 16 vCPUs (AMD EPYC, Intel Xeon).", "r²SCAN bands of a film, in VASP, 2 runs (4 to 9 atoms): 590 to 1,424 s each on 16 vCPUs (AMD EPYC, Intel Xeon).", "r²SCAN single point of a bulk crystal, in VASP (1 atoms): 98 s on 16 vCPUs (AMD EPYC).", "PBEsol bands of a film, in VASP, 2 runs (4 to 9 atoms): 160 to 665 s each on 16 vCPUs (AMD EPYC).", "PBEsol single point of a bulk crystal, in VASP (1 atoms): 50 s on 16 vCPUs (AMD EPYC).", "RPBE bands of a film, in VASP, 2 runs (4 to 9 atoms): 184 to 531 s each on 16 vCPUs (AMD EPYC).", "RPBE single point of a bulk crystal, in VASP (1 atoms): 128 s on 16 vCPUs (AMD EPYC).", "r²SCAN relaxation of a molecule, in VASP, 2 runs (2 atoms): 26 to 31 s each on 16 vCPUs (AMD EPYC).", "r²SCAN single point of a molecule, in VASP (2 atoms): 12 s on 16 vCPUs (AMD EPYC).", "PBEsol single point of a film, in VASP (4 atoms): 72 s on 16 vCPUs (AMD EPYC).", "PBEsol relaxation of a molecule, in VASP, 2 runs (2 atoms): 6 to 11 s each on 16 vCPUs (AMD EPYC, Intel Xeon).", "PBEsol single point of a molecule, in VASP (2 atoms): 7 s on 16 vCPUs (AMD EPYC).", "RPBE single point of a film, in VASP (4 atoms): 84 s on 16 vCPUs (AMD EPYC).", "RPBE relaxation of a molecule, in VASP, 2 runs (2 atoms): 6 to 25 s each on 16 vCPUs (AMD EPYC).", "RPBE single point of a molecule, in VASP (2 atoms): 8 s on 16 vCPUs (AMD EPYC)."]}